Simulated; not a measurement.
{"formula": "AgVO2(SeO3)", "space_group": "Pbcm", "property": "infrared spectrum", "method": {"name": "r²SCAN, from the harmonic vibrations at Γ and the Born charges", "program": "dft", "known_error": "In our tests of r²SCAN on 200 measured infrared and Raman lines of 41 crystals, half of the frequencies were within 1.6% and nine in ten within 7%, soft ones worst, but no intensity was compared with a measurement."}, "notes": ["By symmetry, the optical modes are 14Ag + 15B1g + 10B2g + 9B3g, seen in Raman spectra alone; 9B1u + 14B2u + 13B3u, seen in infrared spectra alone; and 9Au, seen in neither.", "Only a few kinds of bond are examined in naming a mode's motion, so it may also stretch others.", "The lines are at their harmonic, transverse frequencies, and a negative one is imaginary. Stability away from Γ wasn't calculated. Intensities are areas, averaged over directions and for a mole of the formula as it's written. A relative one has the largest as 100, and is null where symmetry forbids the line. Brackets give the direction of the field that is absorbed. Only the main shares of the kinetic energy are given.", "The remaining notes are on the crystal's structure and ground state.", "r²SCAN puts Cu's and Ag's filled d levels too high, so such a compound's gap is typically 0.8 to 1.5 eV too narrow, and can close."], "caution": "Some of these results are doubtful; see the notes after them.", "structure": {"cell": {"a": 4.145, "b": 20.187, "c": 5.22}, "sites": [["Ag", "4d", 0.1274, 0.0171, 0.25], ["V", "4d", 0.0517, 0.6927, 0.25], ["Se", "4d", 0.3077, 0.3791, 0.25], ["O", "4c", 0.0403, 0.25, 0], ["O", "4d", 0.3882, 0.4607, 0.25], ["O", "4d", 0.4358, 0.6876, 0.25], ["O", "8e", 0.0384, 0.1196, 0.0046]], "relaxed_in": "r²SCAN", "starting_structure": "a calculated one from the Materials Project"}, "values": {"infrared_active_lines": 36, "strongest_line_cm-1": null, "as_calculated_for_the_unstable_structure": {"strongest_line_cm-1": null, "its_intensity_km_per_mol": null, "total_intensity_km_per_mol": 11399, "highest_polar_longitudinal_frequency_cm-1": 1017, "lines": [{"frequency_cm-1": -187, "symmetry": "B1u (∥ c)", "relative_intensity": 100, "raman_active": false, "kinetic_energy": "O 66%, V 34%", "motion": "stretches V–O"}, {"frequency_cm-1": -186, "symmetry": "B2g", "relative_intensity": null, "raman_active": true, "kinetic_energy": "O 66%, V 34%", "motion": "stretches V–O"}, {"frequency_cm-1": -27, "symmetry": "B1u (∥ c)", "relative_intensity": 0, "raman_active": false, "kinetic_energy": "O 49%, Ag 37%"}, {"frequency_cm-1": 28, "symmetry": "Au", "relative_intensity": null, "raman_active": false, "kinetic_energy": "Ag 95%"}, {"frequency_cm-1": 30, "symmetry": "Ag", "relative_intensity": null, "raman_active": true, "kinetic_energy": "Se 29%, O 28%, Ag 23%"}, {"frequency_cm-1": 33, "symmetry": "B2u (∥ b)", "relative_intensity": 0, "raman_active": false, "kinetic_energy": "Ag 72%"}, {"frequency_cm-1": 38, "symmetry": "B2g", "relative_intensity": null, "raman_active": true, "kinetic_energy": "O 55%, V 33%"}, {"frequency_cm-1": 50, "symmetry": "B3u (∥ a)", "relative_intensity": 0, "raman_active": false, "kinetic_energy": "Ag 50%, Se 21%, O 18%"}, {"frequency_cm-1": 53, "symmetry": "B2g", "relative_intensity": null, "raman_active": true, "kinetic_energy": "O 63%, Se 23%"}, {"frequency_cm-1": 54, "symmetry": "B1g", "relative_intensity": null, "raman_active": true, "kinetic_energy": "Ag 66%, Se 19%"}, {"frequency_cm-1": 75, "symmetry": "Ag", "relative_intensity": null, "raman_active": true, "kinetic_energy": "Ag 66%, O 16%"}, {"frequency_cm-1": 76, "symmetry": "B1u (∥ c)", "relative_intensity": 5, "raman_active": false, "kinetic_energy": "O 59%, Ag 29%"}, {"frequency_cm-1": 77, "symmetry": "B1g", "relative_intensity": null, "raman_active": true, "kinetic_energy": "Ag 41%, O 27%, V 23%"}, {"frequency_cm-1": 87, "symmetry": "B3g", "relative_intensity": null, "raman_active": true, "kinetic_energy": "Ag 50%, Se 24%, O 24%"}, {"frequency_cm-1": 89, "symmetry": "B2u (∥ b)", "relative_intensity": 0, "raman_active": false, "kinetic_energy": "Se 47%, O 26%"}, {"frequency_cm-1": 91, "symmetry": "Au", "relative_intensity": null, "raman_active": false, "kinetic_energy": "O 53%, Se 41%"}, {"frequency_cm-1": 91, "symmetry": "B3u (∥ a)", "relative_intensity": 0, "raman_active": false, "kinetic_energy": "Ag 67%, Se 15%"}, {"frequency_cm-1": 94, "symmetry": "B1g", "relative_intensity": null, "raman_active": true, "kinetic_energy": "Se 43%, Ag 27%, O 21%"}, {"frequency_cm-1": 95, "symmetry": "Ag", "relative_intensity": null, "raman_active": true, "kinetic_energy": "Ag 98%"}, {"frequency_cm-1": 107, "symmetry": "B1g", "relative_intensity": null, "raman_active": true, "kinetic_energy": "Ag 55%, O 18%"}, {"frequency_cm-1": 110, "symmetry": "B2g", "relative_intensity": null, "raman_active": true, "kinetic_energy": "Ag 81%, O 17%"}, {"frequency_cm-1": 122, "symmetry": "B3g", "relative_intensity": null, "raman_active": true, "kinetic_energy": "Ag 48%, O 32%, Se 16%"}, {"frequency_cm-1": 129, "symmetry": "B2u (∥ b)", "relative_intensity": 2, "raman_active": false, "kinetic_energy": "Ag 65%, O 18%"}, {"frequency_cm-1": 129, "symmetry": "Au", "relative_intensity": null, "raman_active": false, "kinetic_energy": "O 97%"}, {"frequency_cm-1": 134, "symmetry": "B3g", "relative_intensity": null, "raman_active": true, "kinetic_energy": "O 91%"}, {"frequency_cm-1": 136, "symmetry": "Ag", "relative_intensity": null, "raman_active": true, "kinetic_energy": "Se 59%, O 34%"}, {"frequency_cm-1": 143, "symmetry": "B1u (∥ c)", "relative_intensity": 1, "raman_active": false, "kinetic_energy": "O 62%, V 19%, Se 19%"}, {"frequency_cm-1": 143, "symmetry": "B3u (∥ a)", "relative_intensity": 0, "raman_active": false, "kinetic_energy": "O 53%, Se 29%"}, {"frequency_cm-1": 147, "symmetry": "Ag", "relative_intensity": null, "raman_active": true, "kinetic_energy": "O 46%, Se 37%"}, {"frequency_cm-1": 149, "symmetry": "B2u (∥ b)", "relative_intensity": 0, "raman_active": false, "kinetic_energy": "O 35%, Se 29%, V 25%"}, {"frequency_cm-1": 151, "symmetry": "B1g", "relative_intensity": null, "raman_active": true, "kinetic_energy": "Se 44%, O 36%"}, {"frequency_cm-1": 153, "symmetry": "B2g", "relative_intensity": null, "raman_active": true, "kinetic_energy": "O 54%, Se 29%"}, {"frequency_cm-1": 155, "symmetry": "B3u (∥ a)", "relative_intensity": 0, "raman_active": false, "kinetic_energy": "Se 43%, Ag 39%, O 18%"}, {"frequency_cm-1": 187, "symmetry": "Au", "relative_intensity": null, "raman_active": false, "kinetic_energy": "O 74%, Se 22%"}, {"frequency_cm-1": 188, "symmetry": "B3g", "relative_intensity": null, "raman_active": true, "kinetic_energy": "O 75%, Se 21%"}, {"frequency_cm-1": 197, "symmetry": "B1u (∥ c)", "relative_intensity": 2, "raman_active": false, "kinetic_energy": "O 89%"}, {"frequency_cm-1": 206, "symmetry": "B2g", "relative_intensity": null, "raman_active": true, "kinetic_energy": "O 93%"}, {"frequency_cm-1": 209, "symmetry": "Au", "relative_intensity": null, "raman_active": false, "kinetic_energy": "O 86%"}, {"frequency_cm-1": 219, "symmetry": "B3g", "relative_intensity": null, "raman_active": true, "kinetic_energy": "O 91%"}, {"frequency_cm-1": 227, "symmetry": "Ag", "relative_intensity": null, "raman_active": true, "kinetic_energy": "O 61%, V 27%"}, {"frequency_cm-1": 228, "symmetry": "B3u (∥ a)", "relative_intensity": 0, "raman_active": false, "kinetic_energy": "O 62%, V 27%"}, {"frequency_cm-1": 252, "symmetry": "B2u (∥ b)", "relative_intensity": 1, "raman_active": false, "kinetic_energy": "V 54%, O 28%, Se 19%"}, {"frequency_cm-1": 255, "symmetry": "B1g", "relative_intensity": null, "raman_active": true, "kinetic_energy": "V 57%, O 26%, Se 17%"}, {"frequency_cm-1": 263, "symmetry": "B1g", "relative_intensity": null, "raman_active": true, "kinetic_energy": "O 98%"}, {"frequency_cm-1": 268, "symmetry": "B2u (∥ b)", "relative_intensity": 0, "raman_active": false, "kinetic_energy": "O 97%"}, {"frequency_cm-1": 279, "symmetry": "B1u (∥ c)", "relative_intensity": 17, "raman_active": false, "kinetic_energy": "O 89%"}, {"frequency_cm-1": 279, "symmetry": "B2g", "relative_intensity": null, "raman_active": true, "kinetic_energy": "O 89%"}, {"frequency_cm-1": 290, "symmetry": "Ag", "relative_intensity": null, "raman_active": true, "kinetic_energy": "O 91%"}, {"frequency_cm-1": 304, "symmetry": "B3u (∥ a)", "relative_intensity": 1, "raman_active": false, "kinetic_energy": "O 89%"}, {"frequency_cm-1": 334, "symmetry": "B3g", "relative_intensity": null, "raman_active": true, "kinetic_energy": "O 100%"}, {"frequency_cm-1": 334, "symmetry": "Au", "relative_intensity": null, "raman_active": false, "kinetic_energy": "O 100%"}, {"frequency_cm-1": 342, "symmetry": "B1g", "relative_intensity": null, "raman_active": true, "kinetic_energy": "O 87%"}, {"frequency_cm-1": 343, "symmetry": "B2u (∥ b)", "relative_intensity": 2, "raman_active": false, "kinetic_energy": "O 89%"}, {"frequency_cm-1": 349, "symmetry": "B2u (∥ b)", "relative_intensity": 5, "raman_active": false, "kinetic_energy": "O 64%, V 31%"}, {"frequency_cm-1": 356, "symmetry": "Ag", "relative_intensity": null, "raman_active": true, "kinetic_energy": "O 88%"}, {"frequency_cm-1": 357, "symmetry": "B3u (∥ a)", "relative_intensity": 0, "raman_active": false, "kinetic_energy": "O 88%"}, {"frequency_cm-1": 362, "symmetry": "B1g", "relative_intensity": null, "raman_active": true, "kinetic_energy": "O 74%, V 17%"}, {"frequency_cm-1": 391, "symmetry": "Ag", "relative_intensity": null, "raman_active": true, "kinetic_energy": "O 69%, V 29%"}, {"frequency_cm-1": 392, "symmetry": "B3u (∥ a)", "relative_intensity": 2, "raman_active": false, "kinetic_energy": "O 70%, V 28%"}, {"frequency_cm-1": 394, "symmetry": "B1u (∥ c)", "relative_intensity": 3, "raman_active": false, "kinetic_energy": "O 80%"}, {"frequency_cm-1": 399, "symmetry": "B2g", "relative_intensity": null, "raman_active": true, "kinetic_energy": "O 82%"}, {"frequency_cm-1": 429, "symmetry": "B2u (∥ b)", "relative_intensity": 8, "raman_active": false, "kinetic_energy": "O 75%, V 18%"}, {"frequency_cm-1": 434, "symmetry": "Au", "relative_intensity": null, "raman_active": false, "kinetic_energy": "O 81%"}, {"frequency_cm-1": 437, "symmetry": "B3g", "relative_intensity": null, "raman_active": true, "kinetic_energy": "O 76%, V 17%"}, {"frequency_cm-1": 443, "symmetry": "B3u (∥ a)", "relative_intensity": 0, "raman_active": false, "kinetic_energy": "O 52%, V 41%"}, {"frequency_cm-1": 445, "symmetry": "Ag", "relative_intensity": null, "raman_active": true, "kinetic_energy": "O 51%, V 43%"}, {"frequency_cm-1": 447, "symmetry": "B1g", "relative_intensity": null, "raman_active": true, "kinetic_energy": "O 80%, V 19%"}, {"frequency_cm-1": 458, "symmetry": "Au", "relative_intensity": null, "raman_active": false, "kinetic_energy": "V 68%, O 31%"}, {"frequency_cm-1": 459, "symmetry": "B3g", "relative_intensity": null, "raman_active": true, "kinetic_energy": "V 62%, O 37%"}, {"frequency_cm-1": 511, "symmetry": "B2u (∥ b)", "relative_intensity": 11, "raman_active": false, "kinetic_energy": "O 84%"}, {"frequency_cm-1": 516, "symmetry": "B1u (∥ c)", "relative_intensity": 32, "raman_active": false, "kinetic_energy": "O 100%", "motion": "stretches V–O"}, {"frequency_cm-1": 517, "symmetry": "B2g", "relative_intensity": null, "raman_active": true, "kinetic_energy": "O 100%", "motion": "stretches V–O"}, {"frequency_cm-1": 543, "symmetry": "B1g", "relative_intensity": null, "raman_active": true, "kinetic_energy": "O 81%"}, {"frequency_cm-1": 560, "symmetry": "B3u (∥ a)", "relative_intensity": 2, "raman_active": false, "kinetic_energy": "O 60%, V 30%"}, {"frequency_cm-1": 561, "symmetry": "Ag", "relative_intensity": null, "raman_active": true, "kinetic_energy": "O 61%, V 29%"}, {"frequency_cm-1": 600, "symmetry": "B2g", "relative_intensity": null, "raman_active": true, "kinetic_energy": "O 82%, Se 17%", "motion": "stretches Se–O"}, {"frequency_cm-1": 600, "symmetry": "B1u (∥ c)", "relative_intensity": 15, "raman_active": false, "kinetic_energy": "O 82%, Se 16%", "motion": "stretches Se–O"}, {"frequency_cm-1": 606, "symmetry": "B3g", "relative_intensity": null, "raman_active": true, "kinetic_energy": "O 75%, Se 16%", "motion": "stretches Se–O"}, {"frequency_cm-1": 606, "symmetry": "Au", "relative_intensity": null, "raman_active": false, "kinetic_energy": "O 76%, Se 16%", "motion": "stretches Se–O"}, {"frequency_cm-1": 682, "symmetry": "B2u (∥ b)", "relative_intensity": 28, "raman_active": false, "kinetic_energy": "O 87%", "motion": "stretches Se–O"}, {"frequency_cm-1": 757, "symmetry": "B1g", "relative_intensity": null, "raman_active": true, "kinetic_energy": "O 86%", "motion": "stretches Se–O"}, {"frequency_cm-1": 757, "symmetry": "Ag", "relative_intensity": null, "raman_active": true, "kinetic_energy": "O 86%", "motion": "stretches Se–O"}, {"frequency_cm-1": 759, "symmetry": "B3u (∥ a)", "relative_intensity": 7, "raman_active": false, "kinetic_energy": "O 86%", "motion": "stretches Se–O"}, {"frequency_cm-1": 824, "symmetry": "B2u (∥ b)", "relative_intensity": 0, "raman_active": false, "kinetic_energy": "O 90%", "motion": "stretches Se–O"}, {"frequency_cm-1": 824, "symmetry": "B3u (∥ a)", "relative_intensity": 0, "raman_active": false, "kinetic_energy": "O 90%", "motion": "stretches Se–O"}, {"frequency_cm-1": 826, "symmetry": "Ag", "relative_intensity": null, "raman_active": true, "kinetic_energy": "O 90%", "motion": "stretches Se–O"}, {"frequency_cm-1": 826, "symmetry": "B1g", "relative_intensity": null, "raman_active": true, "kinetic_energy": "O 89%", "motion": "stretches Se–O"}, {"frequency_cm-1": 917, "symmetry": "B2u (∥ b)", "relative_intensity": 11, "raman_active": false, "kinetic_energy": "O 87%", "motion": "stretches V–O"}, {"frequency_cm-1": 949, "symmetry": "B1g", "relative_intensity": null, "raman_active": true, "kinetic_energy": "O 79%, V 21%", "motion": "stretches V–O"}, {"frequency_cm-1": 968, "symmetry": "Ag", "relative_intensity": null, "raman_active": true, "kinetic_energy": "O 77%, V 22%", "motion": "stretches V–O"}, {"frequency_cm-1": 968, "symmetry": "B3u (∥ a)", "relative_intensity": 18, "raman_active": false, "kinetic_energy": "O 77%, V 22%", "motion": "stretches V–O"}, {"frequency_cm-1": 968, "symmetry": "B2u (∥ b)", "relative_intensity": 0, "raman_active": false, "kinetic_energy": "O 83%, V 17%", "motion": "stretches V–O"}, {"frequency_cm-1": 971, "symmetry": "B1g", "relative_intensity": null, "raman_active": true, "kinetic_energy": "O 87%", "motion": "stretches V–O"}]}}, "ground_state": {"method": "r²SCAN", "program": "dft", "energy_above_hull_meV_per_atom": 0, "magnetic_order": "none"}, "notes_on_the_results": {"notes": ["The mode at 187i cm⁻¹ would give the strongest line if its frequency were real. No line or strength counts as a value, since the structure is unstable.", "The Born charges, as means over directions and each element's atoms, are 1.40 for Ag, 6.56 for V, 2.98 for Se and −2.19 for O. A line's dipole needn't follow from the mean Born charges, since their principal values run from 1.15 to 1.76 for Ag, from 3.82 to 9.88 for V, from 1.69 to 3.93 for Se and from −8.20 to −0.63 for O.", "An imaginary frequency means that in r²SCAN the crystal would distort along that vibration. Moving the atoms along the vibration at 187i cm⁻¹ would lower the space group to Pca2_1."]}, "run_times": {"this_property": ["r²SCAN DFPT Γ-point phonons, permittivity and Born charges with their ground state (32 atoms, 96 k-points, further k-points of its own for the field's response): 6.6 min on 16 vCPUs (AMD EPYC)."]}}